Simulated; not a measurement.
{"formula": "IrPt2Cu", "space_group": "R-3m", "property": "magnetic ground state among collinear orders", "method": {"name": "r²SCAN", "program": "dft", "known_error": "On metals with no moment on V to Ni or in an f shell in our tests, it told rightly whether a magnet has a net moment or is an antiferromagnet in 4 of 7, gave moments to 7 of 18 that have no magnetic order, and made weak magnets' moments several times too large. Its competing phases and elements may have used any of our builds. Put on one zero, their energies agreed within 0.13 meV per atom in nine of ten, but about one magnetic run in fifty ended in another state."}, "notes": ["The values leave out spin–orbit coupling."], "values": {"magnetic_order": "none", "kind_of_order_is_decided_in_this_method": true, "net_moment_μB_per_formula_unit": 0.0}, "structure": {"cell": {"a": 2.734, "c": 26.293}, "sites": [["Ir", "3a", 0, 0, 0], ["Pt", "6c", 0, 0, 0.2472], ["Cu", "3b", 0, 0, 0.5]], "relaxed_in": "r²SCAN", "starting_structure": "a calculated one from the Alexandria database"}, "ground_state": {"method": "r²SCAN", "program": "dft", "energy_above_hull_meV_per_atom": 106}, "notes_on_the_results": {"notes": ["No lower state came from starting with parallel or opposed spins."]}}